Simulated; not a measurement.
{"material": "amorphous SiO₂/largely crystalline HfO₂ with an oxide layer of 75% Be and 25% Ca", "family": "dipole layers between amorphous silica and largely crystalline hafnia", "design": {"dopant": "Be", "codopant": "Ca", "share": 25}, "added_cations_1e14_per_cm2": {"Be": 5.44, "Ca": 1.81}, "method": "Learned potentials made this structure. NEP89 quenched the two films, and PET-MAD relaxed them, and then, with every mass set to 25 u, melted the middle of the stack at 5000 K, held it at 3200 K for 4.5 ps, cooled it to 1400 K in 9 ps and then to 100 K, and relaxed it. r²SCAN at 500 eV (PAW, Γ point, dipole correction) then relaxed it for up to 12 steps, towards 0.12 eV/Å. Atoms tagged 0 stayed where the potentials put them, and those tagged 2 moved as one body. The undoped stacks' and crystalline oxides' values were calculated beforehand in the DFT code, with the same PAW files. A threshold shift is the vacuum step of a blank, which is the same stack with a layer of HfO₂, less this stack's.", "check_against_measurements": "This method missed its check: for six elements, differences between mean shifts were 0.32 V off, where 0.25 was allowed and predicting no change gives 0.44. That supports a large change's direction, and not its size. The other quantities are unchecked. No measured shift was compared for Be. No measured shift was compared for Ca.", "limits": "There is no silicon channel, gate metal or fixed charge, and the layer was put at the interface by hand. The potentials have no explicit long-range electrostatics. PET-MAD's energies favour large dipoles more than r²SCAN's do, so it probably exaggerates differences between layers. The slab's free faces can set its gap. The melt's height is fixed by an assumed volume for each oxide, which the added thickness mostly repeats.", "note": "This is one small glass. Its step scatters from glass to glass by 0.6 to 1.2 V, depending on the layer, so only the mean of many is a prediction. A state's shares are as the DFT code divides it among the atoms, and another division would give other shares.", "zero_of_the_shifts": "The blank only adds HfO₂ to HfO₂, which should shift nothing, yet its vacuum step lies 0.26 ± 0.05 V from that of the stack with no layer, for an unknown cause. So the zero of these shifts is unsure by about that much, and those from the blank were mostly more negative than the measured ones. This layer's mean shift is negative from the blank and positive from the stack with no layer, so the calculation doesn't show which way it moves a threshold.", "threshold_shift_of_all_cells_V": {"mean": -0.222, "standard_error": 0.069, "cells": 128, "mean_from_the_stack_with_no_layer": 0.042}, "r2SCAN": {"vacuum_step_hafnia_less_silica_eV": -1.421, "slab_gap_eV": 4.358, "highest_filled_state_shares": {"O": 0.95, "Si": 0.0, "Hf": 0.04, "Ca": 0.0, "Be": 0.0}, "lowest_empty_state_shares": {"O": 0.38, "Si": 0.01, "Hf": 0.61, "Ca": 0.0, "Be": 0.01}, "threshold_shift_V": 0.039, "largest_force_left_eV_per_angstrom": 0.09, "dopants": {"Be": {"effective_coordination_number": 3.32, "oxygen_bond_angstrom": 1.589, "share_of_its_oxygens_on_Si": 0.68, "share_of_its_oxygens_on_Hf": 0.47}, "Ca": {"effective_coordination_number": 5.22, "oxygen_bond_angstrom": 2.334, "share_of_its_oxygens_on_Si": 0.58, "share_of_its_oxygens_on_Hf": 0.42}}, "Si_O_Si_bridges": 39, "oxygens_on_one_Si": 18, "O_O_bonds": 0}, "structure_from_the_learned_potentials": {"cell_angstrom": [10.5, 10.5, 28.0], "elements": "O O O O O O O O Si O Si O O O Si O Si O O Si O Si O O Si Si Si O O O Si O O O Si O Si O O O Si O O O O O O O O Si Si Si Si O Si O O O O Si O O Si O Si O Si O O O Si Si Hf O O Hf Hf O O O O Hf O O O O O Hf O Hf O O O O Hf O O Hf O Hf O Hf O O O O O O Hf O O O O Hf Hf Hf O Hf O O Hf O O O Hf O Hf O O O Hf Hf O O Hf O Hf O O O Hf O Hf O Ca Be O O Be O O O O Be O O Be Ca Be Be", "tags": "0010101011011011001010000001111001010101011010001010001011110011101010112121222212122121111211212112121222112222121121221121221221221121111212111111111111111111", "positions_angstrom": [[5.346, 7.885, 5.573], [6.791, 5.822, 5.974], [4.244, 0.674, 12.128], [0.037, 2.566, 6.789], [7.302, 5.1, 10.039], [3.437, 4.273, 8.208], [2.331, 2.31, 12.672], [1.665, 0.792, 5.821], [3.956, 6.113, 12.361], [9.058, 10.298, 16.718], [1.586, 2.216, 6.583], [8.351, 1.646, 10.31], [1.8, 8.814, 11.393], [2.336, 8.826, 7.319], [7.516, 0.432, 9.632], [4.047, 2.291, 9.943], [7.77, 0.373, 6.422], [4.191, 5.452, 5.949], [3.788, 1.55, 14.67], [1.474, 7.513, 7.796], [6.019, 0.597, 10.239], [8.383, 5.905, 6.243], [7.542, 0.557, 8.017], [5.347, 9.317, 7.769], [9.937, 8.491, 6.033], [5.214, 8.133, 8.884], [2.143, 9.734, 5.958], [1.09, 4.596, 12.24], [5.486, 6.288, 11.868], [3.812, 8.453, 9.639], [9.0, 1.741, 11.782], [5.153, 6.782, 7.969], [8.458, 3.424, 8.108], [10.322, 2.574, 11.504], [2.932, 2.97, 9.023], [5.64, 6.795, 15.036], [5.375, 6.476, 6.372], [8.067, 7.217, 11.486], [8.534, 5.994, 7.868], [3.036, 6.403, 11.075], [9.028, 3.075, 6.61], [4.011, 0.546, 18.27], [9.876, 4.766, 9.976], [8.937, 9.77, 6.123], [0.08, 8.284, 13.109], [9.098, 7.178, 5.496], [3.725, 9.862, 5.517], [1.899, 6.135, 7.016], [8.279, 9.57, 10.139], [8.52, 4.809, 8.979], [7.044, 5.924, 11.447], [2.922, 4.879, 6.777], [5.168, 9.394, 6.141], [10.449, 7.977, 7.488], [7.879, 9.849, 15.704], [0.84, 8.941, 5.254], [6.295, 7.943, 9.957], [1.679, 3.507, 9.9], [9.084, 0.36, 12.636], [0.471, 3.903, 10.871], [6.382, 10.398, 5.708], [2.355, 1.893, 7.969], [2.604, 7.816, 10.451], [2.121, 10.27, 13.572], [2.22, 3.837, 13.182], [8.192, 1.866, 5.914], [3.094, 0.98, 13.239], [2.261, 3.598, 5.985], [1.42, 7.354, 9.394], [8.988, 4.465, 5.759], [9.676, 7.814, 14.36], [5.048, 1.645, 11.066], [4.079, 2.434, 22.321], [9.377, 8.002, 18.549], [2.79, 4.188, 22.691], [5.72, 7.487, 17.298], [1.413, 4.186, 21.221], [0.291, 9.437, 20.924], [8.071, 5.93, 20.73], [8.065, 9.432, 20.73], [9.41, 0.61, 19.066], [4.075, 9.434, 22.322], [3.95, 8.338, 16.427], [5.544, 5.936, 20.923], [5.23, 7.685, 22.742], [7.313, 6.1, 16.856], [2.817, 9.435, 20.738], [3.579, 6.712, 15.464], [2.116, 6.135, 16.856], [7.157, 5.601, 14.792], [2.001, 3.769, 14.802], [8.035, 7.683, 22.682], [6.859, 0.687, 19.068], [3.397, 7.099, 13.538], [1.412, 7.688, 21.223], [7.449, 4.258, 19.095], [2.784, 0.685, 22.692], [3.047, 9.349, 18.551], [1.759, 7.522, 19.12], [4.081, 5.934, 22.319], [9.576, 2.544, 17.37], [6.664, 4.186, 21.216], [1.801, 2.071, 16.858], [10.476, 7.687, 22.746], [5.231, 4.185, 22.743], [2.787, 7.688, 22.694], [1.792, 4.168, 18.948], [4.07, 3.057, 16.577], [9.324, 9.434, 22.314], [2.821, 5.938, 20.737], [0.293, 2.437, 20.925], [5.54, 9.437, 20.926], [4.348, 3.987, 18.907], [9.326, 2.436, 22.314], [5.633, 2.157, 15.538], [0.272, 0.812, 17.605], [5.227, 0.686, 22.745], [3.078, 2.324, 18.568], [8.034, 0.688, 22.679], [10.474, 0.686, 22.743], [0.514, 7.489, 17.497], [10.008, 5.69, 17.746], [8.037, 4.188, 22.692], [6.909, 7.691, 19.015], [6.657, 0.687, 21.213], [8.068, 2.444, 20.73], [8.112, 9.606, 18.646], [0.296, 5.938, 20.93], [10.478, 4.184, 22.745], [1.607, 0.862, 19.151], [1.41, 0.686, 21.221], [9.325, 5.934, 22.316], [6.849, 9.208, 16.804], [7.206, 0.669, 14.932], [6.66, 7.686, 21.213], [4.654, 5.637, 17.087], [3.166, 5.744, 18.68], [4.286, 7.659, 18.781], [1.335, 9.478, 17.43], [2.819, 2.433, 20.739], [8.312, 6.061, 18.62], [5.541, 2.437, 20.925], [7.977, 2.369, 18.579], [0.174, 7.817, 15.604], [10.086, 8.286, 10.918], [2.81, 2.581, 15.645], [3.642, 4.626, 12.948], [8.906, 6.384, 14.359], [5.046, 3.992, 17.509], [7.36, 4.949, 12.724], [6.344, 3.668, 14.568], [8.051, 2.427, 12.971], [6.429, 2.812, 17.22], [6.806, 3.423, 12.819], [8.404, 8.862, 14.575], [5.772, 2.797, 11.883], [1.441, 9.116, 12.882], [0.666, 4.117, 16.767], [7.481, 8.374, 10.638], [8.086, 1.008, 13.626]]}, "structure_after_r2SCAN": {"cell_angstrom": [10.5, 10.5, 28.0], "elements": "O O O O O O O O Si O Si O O O Si O Si O O Si O Si O O Si Si Si O O O Si O O O Si O Si O O O Si O O O O O O O O Si Si Si Si O Si O O O O Si O O Si O Si O Si O O O Si Si Hf O O Hf Hf O O O O Hf O O O O O Hf O Hf O O O O Hf O O Hf O Hf O Hf O O O O O O Hf O O O O Hf Hf Hf O Hf O O Hf O O O Hf O Hf O O O Hf Hf O O Hf O Hf O O O Hf O Hf O Ca Be O O Be O O O O Be O O Be Ca Be Be", "tags": "0010101011011011001010000001111001010101011010001010001011110011101010112121222212122121111211212112121222112222121121221121221221221121111212111111111111111111", "positions_angstrom": [[5.346, 7.885, 5.573], [6.791, 5.822, 5.974], [4.34, 0.595, 12.058], [0.037, 2.566, 6.789], [7.292, 5.055, 10.004], [3.437, 4.273, 8.208], [2.379, 2.109, 12.768], [1.665, 0.792, 5.821], [4.062, 5.967, 12.271], [9.626, 10.144, 16.61], [1.586, 2.216, 6.583], [8.403, 1.556, 10.254], [1.928, 8.912, 11.383], [2.336, 8.826, 7.319], [7.519, 0.369, 9.6], [4.061, 2.306, 9.958], [7.77, 0.373, 6.422], [4.191, 5.452, 5.949], [4.157, 1.453, 14.602], [1.474, 7.513, 7.796], [6.028, 0.563, 10.167], [8.383, 5.905, 6.243], [7.542, 0.557, 8.017], [5.347, 9.317, 7.769], [9.937, 8.491, 6.033], [5.214, 8.133, 8.884], [2.143, 9.734, 5.958], [1.122, 4.424, 12.318], [5.598, 6.143, 11.838], [3.799, 8.469, 9.58], [9.148, 1.608, 11.661], [5.153, 6.782, 7.969], [8.458, 3.424, 8.108], [10.455, 2.437, 11.369], [2.932, 2.97, 9.023], [6.146, 6.697, 14.956], [5.375, 6.476, 6.372], [8.143, 7.154, 11.434], [8.534, 5.994, 7.868], [3.088, 6.454, 11.094], [9.028, 3.075, 6.61], [4.654, 0.398, 18.102], [9.863, 4.713, 10.017], [8.937, 9.77, 6.123], [0.448, 8.11, 13.14], [9.098, 7.178, 5.496], [3.725, 9.862, 5.517], [1.899, 6.135, 7.016], [8.276, 9.502, 10.071], [8.52, 4.809, 8.979], [7.151, 5.84, 11.435], [2.922, 4.879, 6.777], [5.168, 9.394, 6.141], [10.449, 7.977, 7.488], [8.394, 9.687, 15.667], [0.84, 8.941, 5.254], [6.246, 7.953, 10.008], [1.724, 3.568, 9.903], [9.337, 0.18, 12.454], [0.5, 3.873, 10.877], [6.382, 10.398, 5.708], [2.355, 1.893, 7.969], [2.626, 7.841, 10.433], [2.438, 10.091, 13.708], [2.364, 3.686, 13.138], [8.192, 1.866, 5.914], [3.309, 0.856, 13.273], [2.261, 3.598, 5.985], [1.43, 7.377, 9.404], [8.988, 4.465, 5.759], [10.077, 7.56, 14.368], [5.104, 1.613, 11.019], [4.788, 2.258, 22.242], [9.997, 7.83, 18.506], [3.5, 4.011, 22.612], [6.327, 7.33, 17.274], [2.123, 4.01, 21.143], [1.001, 9.26, 20.846], [8.781, 5.753, 20.652], [8.775, 9.255, 20.651], [10.07, 0.419, 18.979], [4.785, 9.258, 22.243], [4.515, 8.244, 16.459], [6.254, 5.759, 20.845], [5.939, 7.508, 22.664], [7.879, 5.925, 16.778], [3.527, 9.258, 20.66], [4.124, 6.617, 15.462], [2.712, 5.988, 16.822], [7.573, 5.41, 14.737], [2.426, 3.691, 14.78], [8.745, 7.506, 22.604], [7.508, 0.513, 18.99], [3.65, 6.84, 13.586], [2.122, 7.511, 21.144], [8.067, 4.077, 19.007], [3.494, 0.508, 22.614], [3.681, 9.19, 18.412], [2.421, 7.376, 19.048], [4.791, 5.758, 22.24], [10.152, 2.361, 17.279], [7.374, 4.009, 21.138], [2.361, 1.928, 16.803], [11.186, 7.51, 22.668], [5.941, 4.008, 22.665], [3.497, 7.511, 22.616], [2.437, 3.994, 18.887], [4.584, 2.946, 16.519], [10.034, 9.258, 22.235], [3.531, 5.762, 20.659], [1.003, 2.26, 20.846], [6.25, 9.26, 20.848], [4.993, 3.821, 18.838], [10.036, 2.259, 22.236], [6.058, 1.961, 15.502], [0.895, 0.618, 17.516], [5.937, 0.509, 22.667], [3.706, 2.16, 18.485], [8.744, 0.511, 22.6], [11.184, 0.509, 22.664], [1.117, 7.321, 17.468], [10.632, 5.511, 17.763], [8.747, 4.011, 22.613], [7.55, 7.511, 18.951], [7.367, 0.51, 21.135], [8.777, 2.267, 20.652], [8.756, 9.432, 18.576], [1.006, 5.761, 20.851], [11.188, 4.007, 22.666], [2.278, 0.65, 19.052], [2.12, 0.509, 21.142], [10.035, 5.757, 22.238], [7.408, 9.056, 16.801], [7.656, 0.463, 14.89], [7.37, 7.51, 21.134], [5.252, 5.479, 17.004], [3.807, 5.574, 18.62], [4.938, 7.474, 18.757], [1.934, 9.291, 17.306], [3.529, 2.256, 20.66], [8.915, 5.886, 18.544], [6.251, 2.26, 20.847], [8.576, 2.198, 18.481], [0.558, 7.521, 15.616], [10.108, 8.631, 11.138], [3.29, 2.5, 15.576], [3.73, 4.424, 12.63], [9.325, 6.132, 14.242], [5.636, 3.841, 17.428], [7.564, 4.822, 12.653], [6.676, 3.503, 14.52], [8.236, 2.218, 12.903], [6.978, 2.633, 17.117], [6.99, 3.282, 12.776], [8.823, 8.633, 14.557], [5.92, 2.689, 11.858], [1.736, 9.006, 12.92], [1.226, 3.95, 16.76], [7.536, 8.257, 10.543], [8.391, 0.802, 13.537]]}, "run_times": ["melt and quench of 2 cells with the learned potential PET-MAD, 64 runs (160 atoms): 3,147 to 11,234 s each on 4 vCPUs (AMD EPYC, Intel Xeon).", "r²SCAN relaxation, 128 runs (160 atoms): 100 to 1,109 s each on 16 vCPUs (AMD EPYC, Intel Xeon).", "HSE06 single point, 4 runs (160 atoms): 388 to 697 s each on 16 vCPUs (AMD EPYC, Intel Xeon)."]}